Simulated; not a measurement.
{"formula": "BaCu(SeO4)2", "space_group": "P-1", "property": "band gap", "method": {"name": "HSE06, without phonons or spin–orbit coupling", "program": "dft", "known_error": "In our tests on nine magnetic oxides of copper, HSE06's gap was always wider than the measured one, by 1.4 eV on average."}, "notes": ["Whether the gap is direct is judged in the zone of the magnetic cell, which is twice as large as the crystal's primitive cell and folds its bands.", "Excitations within a partly filled d shell can absorb light far below this gap.", "The remaining notes are on the crystal's structure and ground state.", "r²SCAN can choose the wrong magnetic order, or give one to a crystal that really has none."], "caution": "The crystal's structure or ground state is in some doubt; see the notes after the results.", "values": {"band_gap_eV": 4.19, "gap_type": "indirect, but nearly direct", "least_direct_gap_eV": 4.21, "sizes_of_the_largest_moments_within_atomic_spheres_μB": {"Cu": 0.8}}, "structure": {"cell": {"a": 4.929, "b": 5.006, "c": 8.053, "alpha": 87.89, "beta": 72.38, "gamma": 61.92}, "sites": [["Ba", "1a", 0, 0, 0], ["Cu", "1g", 0, 0.5, 0.5], ["Se", "2i", 0.4999, 0.2573, 0.7228], ["O", "2i", 0.1428, 0.75, 0.3378], ["O", "2i", 0.2247, 0.544, 0.6548], ["O", "2i", 0.3653, 0.3299, 0.9395], ["O", "2i", 0.4664, 0.0739, 0.3236]], "relaxed_in": "r²SCAN", "starting_structure": "a calculated one from the Alexandria database"}, "ground_state": {"method": "r²SCAN", "program": "dft", "energy_above_hull_meV_per_atom": 39, "band_gap_eV": 1.31, "magnetic_order": "antiferromagnetic", "kind_of_order_is_decided_in_this_method": false}, "notes_on_the_results": {"notes": ["The remaining notes are on the crystal's structure and ground state.", "The crystal's relaxation began in space group R-3 with 12 atoms in the primitive cell, and didn't keep that symmetry.", "The magnetic order is undecided, since the lowest states are too close to rank with confidence.", "The gap depends on the order: in r²SCAN and on the same k-points, another state, with a net moment of 1.0 μB per formula unit, has a gap that is 0.13 eV narrower."]}, "run_times": {"this_property": ["HSE06 single point with band energies (24 atoms, 30 k-points, bands at 8 k-points, spin-polarised): 63 s on 16 vCPUs (AMD EPYC)."]}}